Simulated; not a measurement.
{"film": "amorphous InGaZnO₄", "defect": "an added water molecule", "series": "Water molecules in amorphous InGaZnO₄, from site to site", "method": "Plane-wave PAW DFT in our DFT code, at the one k-point (¼, ¼, ¼) and at the film's own fixed lattice. r²SCAN found the structures, with the middle of a smooth cutoff at 330 eV in the searches and then at 540 eV. HSE06, DD-PBE0 and HISS are single points at those structures, at 510 eV. DD-PBE0 has 1/ε∞ = 0.276 of exact exchange, by the film's calculated ε∞, and HISS is a double range-separated hybrid. An even number of electrons was relaxed without spin, and then tested for a lower magnetic state in r²SCAN, but not in the hybrids. \"HSE06, relaxed\" is no single point, but has each structure converged again in HSE06. At each charge DFT relaxed starting structures about the site. Where a first round of those gave a form of the wanted sort, with an even number of electrons, a learned potential proposed more. The lowest form of that sort was taken, which needn't be the lowest in the cell. Where hops were searched, it then settled, step by step, into any lower minimum that it reaches with its charge kept, either over less than 0.2 eV or, if that minimum is no hop away, by a way no higher than its lowest hop. The film wasn't annealed about it. Only the neutral molecule was searched, whole or split into two hydroxyls. For those, each H in turn was also tried on every O within 6 Å of the chosen one, so they needn't be neighbours. The first starts lay within about 3.5 Å of the chosen O, and were followed wherever they relaxed to. No dispersion correction was added, which would lower a molecule's energy in the film. Its turning and rattling are treated as harmonic vibrations, which is crude in a wide void. A formation energy counts from the free molecule at rest. The edges are from a 2×2×2 mesh through Γ. Electrons that spread over more than a quarter of the atoms are the band's, and give no value. Atoms' charges and spins, lengths and harmonic wavenumbers are r²SCAN's, the last with all but the defect's own atoms held. A free energy adds the ideal gases, those atoms' modes and an O₂'s spin states, less the chosen O's three modes for each O of the film that those atoms include or replace, and no other change in the film's vibrations or edges. To see whether the glass itself had relaxed, each of r²SCAN's forms was undone and relaxed, which can miss a gain. A form one hop away wasn't, and may include one. It's the end of a hop that was recorded, and others may end lower. In, Ga and Zn count as bonded to O, F or N within 2.65, 2.35 and 2.5 Å, and to Cl within 0.35 more. Two anions are bonded within 2.1 Å, or 2.3 with Cl. A metal's count of O leaves out an added O₂. Its bond to O is broken or made if it passes that length by 0.15 Å on both sides. Coordinates are in Å from the middle of the defect's anions, or from the O that has most of a lone hole, as are a form's distances to the chosen site and to other forms. The film's change leaves out any atom that is added or taken out, with its bonds.", "film's_making": "The film is modelled by 8 cubic, periodic and stoichiometric cells of 168 atoms, with no surface and no hydrogen of their own. A learned potential cooled each from a melt, at 10 K/ps from 1,900 to 700 K, at no pressure. r²SCAN relaxed the cells to zero pressure, though a cube keeps a shear stress of about 1 GPa, and aged them: it put a vacancy (neutral, and +2) or a proton at each O, or a hydride beside each metal atom, relaxed, undid that and relaxed again, and kept any form that was over 0.04 eV lower with no O–O or metal–metal bond. A wider search can still find lower ones. A sputtered or ALD film isn't made so, and its structure may differ.", "known_errors": "At 30 sites of ten such defects in three compositions, r²SCAN's search was repeated with up to twice the starts and other random shakes. Of their 55 forms, 51 kept their energy within 0.05 eV. The other four differed by 0.3 to 0.5 eV (20 to 35% of r²SCAN's mean gap), two each way, so a search can miss a lower form. In cells four times as large, relaxed again in r²SCAN at the lower cutoff and with no new search, 55 formation energies moved by 0.13 eV, and 39 levels by 0.12 (root mean squares; both about 9% of that gap). Those of charged added O, of two holes and of two trapped electrons moved by up to 0.5. At the same structures, 16 r²SCAN levels differed in VASP by 0.04 eV, and 47 formation energies by 0.08 (root mean squares; 3 and 6% of that gap).", "lab_check": "No energy or level of this defect in an amorphous film was compared with a measurement, so those and their trends with composition are unchecked. In crystals, the enthalpies of making Zn(OH)₂, GaOOH and In(OH)₃ from their metals' oxides and water vapour were compared with measured ones, at 298 K and with r²SCAN's harmonic modes. HSE06's were 20% off (0.14 eV for each H₂O; a root mean square), within our bar of 0.2 eV, DD-PBE0's 19%, HISS's 18% and r²SCAN's 6%. HSE06's changes between metals were off by 97% of the measured changes (0.2 eV), which misses our bar of 50%, mostly as it binds GaOOH's water too weakly. The other hybrids' were about as far off, and r²SCAN's by 25%.", "cell": {"atoms": "In24 Ga24 Zn24 O96", "side_Å": 12.75, "film's_density_g/cm³": 5.84}, "site": "cell 6, site 111, an O that was chosen beside its cell's widest void", "cell's_gap_eV": {"r²SCAN": 1.39, "HSE06": 2.47, "DD-PBE0": 3.43, "HISS": 3.43, "HSE06, relaxed": 2.52}, "charges": [{"charge": "0", "starting_structures": "181", "it_is": "two hydroxyls", "its_anions": [{"atom": "O", "its_metals_(and_how_many_O_each_has)": "Ga at 1.96 Å (5 O), Zn at 2.12 Å (4 O), In at 2.40 Å (5 O)", "Bader_charge_e": -1.28}, {"atom": "O", "its_metals_(and_how_many_O_each_has)": "Ga at 1.98 Å (6 O), Zn at 1.99 Å (5 O)", "Bader_charge_e": -1.31}], "hydrogen": [{"nearest_O_Å": 0.991, "next_O_Å": 1.64, "between_those_O_Å": 2.62, "nearest_O's_metals": "Ga at 1.98 Å (6 O), Zn at 1.99 Å (5 O)", "other_H_Å": 6.471, "Bader_charge_e": 0.61}, {"nearest_O_Å": 0.993, "next_O_Å": 1.83, "between_those_O_Å": 2.79, "nearest_O's_metals": "Ga at 1.96 Å (5 O), Zn at 2.12 Å (4 O), In at 2.40 Å (5 O)", "other_H_Å": 6.471, "Bader_charge_e": 0.62}], "from_the_chosen_site_Å": 2.96, "film's_change": {"furthest_move": "O by 0.42 Å", "bonds_made": "1 In–O"}, "its_own_atoms'_wavenumbers_cm⁻¹": [3203, 3160, 1130, 1126, 970, 933, 456, 442, 418, 343, 278, 276], "formation_energy_eV": {"r²SCAN": -1.06, "HSE06": -0.79, "DD-PBE0": -0.83, "HISS": -0.97, "HSE06, relaxed": -0.79}, "to_add_for_a_free_energy_eV": {"against": "0.01 bar of H₂O", "100 °C": 0.87}, "lowest_form_of_the_other_sort": {"it_is": "a whole molecule", "its_anions": [{"atom": "O", "its_metals_(and_how_many_O_each_has)": "Zn at 2.11 Å (5 O), Ga at 2.21 Å (6 O)", "Bader_charge_e": -1.31}], "hydrogen": [{"nearest_O_Å": 1.051, "next_O_Å": 1.44, "between_those_O_Å": 2.49, "nearest_O's_metals": "Zn at 2.11 Å (5 O), Ga at 2.21 Å (6 O)", "other_H_Å": 1.736, "Bader_charge_e": 0.65}, {"nearest_O_Å": 0.999, "next_O_Å": 1.63, "between_those_O_Å": 2.6, "nearest_O's_metals": "Zn at 2.11 Å (5 O), Ga at 2.21 Å (6 O)", "other_H_Å": 1.736, "Bader_charge_e": 0.63}], "from_the_chosen_site_Å": 2.5, "film's_change": {"furthest_move": "O by 0.42 Å"}, "its_own_atoms'_wavenumbers_cm⁻¹": [3017, 2136, 1530, 1154, 1010, 923, 414, 292, 253], "formation_energy_eV": {"r²SCAN": -0.64, "HSE06": -0.33, "DD-PBE0": -0.36, "HISS": -0.43, "HSE06, relaxed": -0.34}, "to_add_for_a_free_energy_eV": {"against": "0.01 bar of H₂O", "100 °C": 0.83}}}], "two_hydroxyls_over_the_whole_molecule_eV": {"r²SCAN": -0.41, "HSE06": -0.46, "DD-PBE0": -0.47, "HISS": -0.53, "HSE06, relaxed": -0.45}, "note_on_the_runs": "A run of rough relaxations has up to four, with the time of all and the steps of the longest.", "run_times": ["rough r²SCAN relaxations of a search, in our DFT code, 49 runs (168 to 171 atoms): 53 to 2,245 s each on 4 vCPUs (AMD EPYC, Intel Xeon).", "relaxations with a learned potential, and not DFT (171 atoms): 10 s on one shared H100.", "r²SCAN relaxation and single point, in our DFT code, 2 runs (171 atoms): 173 to 501 s each on 8 vCPUs (AMD EPYC, Intel Xeon).", "single points in HSE06, DD-PBE0, HISS, with the search for lower states, in our DFT code, 2 runs (171 atoms): 42 to 51 s each on one H100.", "HSE06 relaxation and single point, in our DFT code, 2 runs (171 atoms): 23 to 26 s each on one H100.", "r²SCAN force constants by finite differences, in our DFT code, 3 runs (168 to 171 atoms): 406 to 2,480 s each on 8 vCPUs (Intel Xeon).", "the molecule H₂O in each method, with its modes, in our DFT code (3 atoms): 145 s on 8 vCPUs (AMD EPYC).", "r²SCAN relaxation and single point, in our DFT code (168 atoms): 17 s on one H100.", "single points in HSE06, DD-PBE0, HISS, with the search for lower states, in our DFT code (168 atoms): 39 s on one H200.", "HSE06 relaxation and single point, in our DFT code (168 atoms): 20 s on one H200.", "single points in r²SCAN, HSE06, DD-PBE0, HISS, with the search for lower states, in our DFT code (168 atoms): 146 s on one H100.", "single points in HSE06, with the search for lower states, in our DFT code (168 atoms): 40 s on one H100."]}